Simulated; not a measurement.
{"subject": "Segregation of Cl in place of Ir to the Σ3 (112)[1-10] symmetric tilt boundary of IrAl (CsCl type)", "series": ["Guests in place of Ir at the Σ3 (112)[1-10] symmetric tilt boundary of IrAl (CsCl type), in which the guest changes", "Cl in place of Ir at the grain boundaries of IrAl (CsCl type), in which the boundary changes"], "method": "Plane-wave PAW r²SCAN, at a cutoff of 570 eV, with no spin–orbit coupling, zero-point energy or entropy. The periodic cell has 160 sites and one guest for every 0.88 nm² of the boundary, 9.9 Å from its images. Its size is fixed, and its second boundary, whose atoms are held, is 12.4 Å away. The learned potential PET-MAD proposed forms at the boundary from 30 starts. r²SCAN relaxed 4 of those forms, mostly the likeliest to be lowest. The perfect crystal, in a cell of 128 sites, was searched likewise. Throughout, the perfect crystal included, the guest replaces one Ir atom. It may prefer another sort of site, which isn't compared here. A guest beside a vacancy wasn't tried, and a large one may lie lower there. Relaxations ran to 0.015 eV/Å, looser than the program's default, on 4 k-points with a Gaussian smearing of 0.25 eV. Each energy is a single point on 27 k-points, at a smearing of 0.15 eV, with a search for lower electronic states, extrapolated to no smearing. In those the program solves a few k-points and interpolates to the rest, which isn't its default, and the search's trials take a coarser mesh. The other cells' meshes are about as dense. The other methods are such single points on r²SCAN's lowest structures, scaled to their own volume of IrAl: PBEsol (390 eV, lengths × 0.9984) and RPBE (390 eV, lengths × 1.0128). Neighbours are an element's atoms up to 1.25 times as far as its nearest. A segregation energy is a form's energy less that of the guest's lowest form in the perfect crystal, so a negative one means that the boundary binds it. The perfect crystal's lowest form was also relaxed in r²SCAN in a cell of 432 sites. That changes its lowest energy by -0.22 eV in r²SCAN, and the segregation energies count from there. PBEsol and RPBE take r²SCAN's change. Whether the guest would dissolve or precipitate isn't tested.", "known_errors": "In our tests on 6 cases in conducting compounds, twice the area moved the lowest segregation energy by 0.03 eV on average (3% of the mean size, and at most 0.05 eV), and the change in the work of separation by 0.02 eV on average (2% of the mean size, and at most 0.03 eV). Harder searches on other potentials found a form over 0.05 eV lower, in the bulk or at the boundary, in 1 of 20 random cases, and on the faces in 1 of 20. The wider cells were of NiAl, RuAl and TiN, the searches were in those, ZrN and TaN, and neither had a silicide or an antisite. Perfect IrAl is barely stable against vacancies, and in r²SCAN slightly unstable. ", "lab_check": "Too few measurements could be compared to pass or fail our segregation energies in conducting compounds. Against the only one, a loosely measured free energy in NiAl, r²SCAN bound the guest too strongly, by 438% of the measured size.", "clean_boundary": {"method": "r²SCAN", "crystal": "CsCl type", "sigma": 3, "disorientation_deg": 60.0, "energy_J_m2": 0.603, "excess_volume_A": 0.17, "work_of_separation_J_m2": 4.16, "roomiest_hole_radius_A": 1.9, "roomiest_hole_radius_in_the_bulk_A": 1.67, "repeat_in_coincidence_cells": 1, "found_by": "A search of 1,282 trials on interatomic potentials, ranked by the learned PET-MAD, varied the grains' slide, the boundary's number of atoms and its repeat, at the crystal's composition. r²SCAN relaxed the lowest candidates, and this is the lowest of those that ended soundly, or the simplest that ties with it."}, "in_the_perfect_crystal": [{"form": "in place of Ir", "r²SCAN": {"site_without_the_guest": {"neighbours": "8 Al at a mean 2.59 Å and 6 Ir at a mean 2.99 Å", "Voronoi_volume_A3": 13.4}, "guest_off_that_site_A": 0.65, "guest_to_neighbours_A": {"Al": [2.35, 2.36, 2.39, 2.4, 2.92, 2.93], "Ir": [2.47]}, "guest_Voronoi_volume_A3": 13.5, "largest_move_of_the_host_A": 0.12, "guest_Bader_charge_e": -1.1}}], "at_the_boundary": [{"form": "in place of Ir, 0.7 Å from the plane", "such_places_per_nm2": 9.11, "r²SCAN": {"site_without_the_guest": {"neighbours": "7 Al at a mean 2.59 Å and 6 Ir at a mean 2.95 Å", "Voronoi_volume_A3": 13.9}, "guest_off_that_site_A": 0.83, "guest_to_neighbours_A": {"Al": [2.29, 2.36, 2.71, 2.84], "Ir": [2.3]}, "guest_Voronoi_volume_A3": 14.8, "largest_move_of_the_host_A": 0.28, "guest_Bader_charge_e": -0.95, "segregation_energy_eV": -1.3}}, {"form": "in place of Ir, 1.9 Å from the plane (the tightest site)", "such_places_per_nm2": 9.11, "r²SCAN": {"site_without_the_guest": {"neighbours": "8 Al at a mean 2.60 Å and 6 Ir at a mean 3.00 Å", "Voronoi_volume_A3": 13.5}, "guest_off_that_site_A": 0.82, "guest_to_neighbours_A": {"Al": [2.24, 2.27, 2.53, 2.68, 2.79], "Ir": [2.47, 2.97, 3.07]}, "guest_Voronoi_volume_A3": 14.0, "largest_move_of_the_host_A": 0.27, "guest_Bader_charge_e": -1.09, "segregation_energy_eV": -0.35}}, {"form": "in place of Ir, 0.4 Å from the plane (the roomiest site)", "such_places_per_nm2": 4.56, "r²SCAN": {"site_without_the_guest": {"neighbours": "8 Al at a mean 2.63 Å and 6 Ir at a mean 3.05 Å", "Voronoi_volume_A3": 14.2}, "guest_off_that_site_A": 0.82, "guest_to_neighbours_A": {"Al": [2.22, 2.46, 2.5, 2.72], "Ir": [2.5]}, "guest_Voronoi_volume_A3": 15.0, "largest_move_of_the_host_A": 0.34, "guest_Bader_charge_e": -1.05, "segregation_energy_eV": 0.0}}], "lowest_form": {"segregation_energy_eV": {"r²SCAN": -1.3, "PBEsol": -1.09, "RPBE": -1.09}, "agreement": "The methods agree on the sign. In r²SCAN, PBEsol and RPBE the boundary binds the guest. They span 0.21 eV, or 16% of the largest."}, "cohesion": {"method": "The cell is parted at a cut whose work is within 3% of the least that was found for the clean boundary, by 13 Å of vacuum, with a dipole correction, and relaxed. The change in the work of separation is the guest's energy on the faces less that in its lowest form at the boundary (Rice and Wang's measure), so a positive one strengthens it and a negative one embrittles it. This is ideal brittle parting, with no plasticity, and it matters only as far as the guest gathers there. r²SCAN relaxed 4 of the potential's forms on the faces.", "lab_check": "Too few measurements could be compared to pass or fail our changes to cohesion in conducting compounds. r²SCAN had the right sign for 0 of 2 guests that mechanical tests find to strengthen NiAl's boundaries, or for 2 of 2 with the guest left where the cut finds it. No other compound was checked.", "with_the_guest_in_its_lowest_form_on_or_just_under_either_face": {"form": "1.8 Å beyond the outermost plane of a face that ends in Al and Ir, with one Ir site left empty 2.4 Å away", "r²SCAN": {"site_without_the_guest": {"neighbours": "5 Al at a mean 2.51 Å and 3 Ir at a mean 2.92 Å"}, "guest_off_that_site_A": 2.42, "guest_to_neighbours_A": {"Al": [2.14]}, "largest_move_of_the_host_A": 0.2, "guest_Bader_charge_e": -0.86, "change_in_work_function_eV": 0.45, "segregation_energy_eV": -6.75}, "change_in_work_of_separation_eV_per_guest": {"r²SCAN": -5.45, "PBEsol": -4.95, "RPBE": -5.12}, "at_this_coverage": {"r²SCAN": {"J_m2": -0.99, "percent_of_the_clean_work": -23.9}}, "agreement": "The methods agree on the sign. In r²SCAN, PBEsol and RPBE it lowers the work of separation of the boundary. They span 0.50 eV, or 9% of the largest."}, "with_the_guest_left_where_that_cut_finds_it": {"form": "1.9 Å beyond the outermost plane of a face that ends in Al and Ir, with one Ir site left empty 4.0 Å away", "r²SCAN": {"site_without_the_guest": {"neighbours": "5 Al at a mean 2.51 Å and 3 Ir at a mean 2.92 Å"}, "guest_off_that_site_A": 4.03, "guest_to_neighbours_A": {"Al": [2.22], "Ir": [2.59]}, "largest_move_of_the_host_A": 0.26, "guest_Bader_charge_e": -0.74, "change_in_work_function_eV": 0.24, "segregation_energy_eV": -6.43}, "change_in_work_of_separation_eV_per_guest": {"r²SCAN": -5.13, "PBEsol": -4.71, "RPBE": -4.74}, "at_this_coverage": {"r²SCAN": {"J_m2": -0.94, "percent_of_the_clean_work": -22.5}}, "agreement": "The methods agree on the sign. In r²SCAN, PBEsol and RPBE it lowers the work of this parting, which isn't the easiest. They span 0.42 eV, or 8% of the largest."}}, "structure": {"about": "The lowest form at the boundary, relaxed in r²SCAN, in Å, from the guest outwards. The boundary is normal to z.", "cell": [[8.467, 5.185, 0.0], [-8.467, 5.185, 0.0], [0.0, 0.0, 24.784]], "atoms": "Cl 0.00 0.00 0.00; Al -2.10 -0.49 0.77; Ir 0.37 0.59 2.19; Al 0.29 -2.25 -0.65; Al 2.56 -0.41 0.76; Al -1.80 1.30 -1.77; Ir -1.87 -1.32 -1.90; Al 0.29 -0.39 -2.95; Al 0.30 -2.15 2.10; Al 0.29 2.98 -0.61; Ir -1.99 2.23 0.78; Al 2.33 1.28 -1.71; Ir 2.43 -1.28 -1.83; Ir 2.48 2.21 0.76; Ir -1.83 -3.00 0.74; Al 0.30 3.09 2.05; Ir 0.29 2.18 -3.02; Ir 2.34 -2.97 0.74; Ir -1.81 -1.22 3.26; Al -1.82 1.38 3.24; Ir -3.93 0.46 -0.65; Ir 2.43 -1.24 3.28; Ir 0.29 -3.01 -3.06; Al 2.45 1.38 3.26; Al 0.31 -0.37 4.50; Ir -3.97 0.52 2.13; Al -3.94 -2.17 -0.63; Ir 4.54 0.45 -0.64; Al -1.83 -3.88 -1.77; Ir -1.81 0.44 -4.26; Ir -1.83 3.90 -1.78; Ir 0.29 -4.77 -0.63; Ir 2.39 0.44 -4.25; Al -3.94 -2.11 2.09; Al -3.96 -0.44 -3.03; Al 4.50 -2.16 -0.62; Ir 4.56 0.51 2.13; Ir 0.31 2.23 4.53; Al -1.85 -2.15 -4.25; Ir 0.30 -4.71 2.12; Al 2.42 -2.14 -4.23; Al -1.80 -3.82 3.25; Al 4.50 -2.09 2.09; Ir -3.92 2.15 -3.06; Ir 0.30 -2.95 4.53; Ir -1.82 3.95 3.28; Al 4.53 -0.44 -3.02; Al -1.82 3.04 -4.23; Al 0.29 1.32 -5.45; Ir 0.29 -1.28 -5.46; Al 0.29 4.76 -3.02; Al 2.39 3.04 -4.23; Ir 4.47 2.13 -3.06; Al -3.94 -0.36 4.50; Ir -1.81 0.50 5.72; Al -6.04 -0.40 0.74; Ir 2.42 0.50 5.73; Al -1.82 -2.09 5.72; Ir -3.93 2.23 4.54; Al 4.54 -0.37 4.50; Ir -6.06 -1.28 -1.78; Al -6.06 1.32 -1.77; Al 2.42 -2.09 5.72; Al 0.30 4.82 4.50; Al 6.64 -0.42 0.74; Al 0.29 -3.86 -5.47; Ir 0.29 3.92 -5.48; Al -1.82 3.10 5.71; Ir 4.54 2.23 4.54; Al -3.93 1.31 -5.46; Ir -3.95 -1.28 -5.47; Al 2.42 3.10 5.71; Al -1.82 -0.41 -6.69; Ir -6.05 -1.22 3.28; Al -6.07 1.37 3.25; Ir 0.30 -1.23 6.95; Al 0.30 1.36 6.94; Al 2.40 -0.40 -6.68; Al 4.51 1.31 -5.46; Ir 4.53 -1.27 -5.47; Ir -1.82 2.19 -6.68; Ir -6.06 0.45 -4.25; Ir 2.40 2.19 -6.68; Ir -1.83 -3.00 -6.69; Ir 2.41 -3.00 -6.68; Ir 6.64 0.44 -4.25; Ir 0.29 0.47 -7.88; Al 0.30 -3.82 6.95; Ir 0.30 3.96 6.94; Ir -3.93 -1.23 6.95; Al -3.93 1.36 6.94; Al 0.29 -2.11 -7.90; Ir -6.05 0.50 5.73; Al -1.82 -0.37 8.17; Ir 4.54 -1.23 6.95; Al 4.53 1.36 6.95; Al 0.29 3.07 -7.91; Al 2.42 -0.37 8.17; Ir -1.82 2.23 8.16; Ir 6.65 0.50 5.73; Ir 2.41 2.23 8.16; Ir -3.94 0.47 -7.88; Ir -1.82 -2.96 8.16; Ir 2.42 -2.96 8.16; Al -6.06 -0.40 -6.69; Al -3.95 -2.12 -7.91; Ir 4.52 0.47 -7.88; Ir 0.29 -4.71 -7.89; Al 4.52 -2.12 -7.91; Ir 0.30 0.50 9.36; Ir -1.82 -1.24 -9.13; Al -1.82 1.34 -9.16; Al 6.64 -0.40 -6.69; Ir 2.41 -1.24 -9.13; Al 2.41 1.34 -9.16; Al 0.30 -2.09 9.39; Al 0.30 3.09 9.39; Al -1.83 -3.84 -9.16; Ir -1.83 3.94 -9.13; Ir -3.94 0.50 9.36; Al -6.05 -0.37 8.17; Al 0.29 -0.35 -10.32; Al -3.94 -2.09 9.39; Ir 4.53 0.50 9.36; Ir 0.30 -4.69 9.36; Ir 0.29 2.23 -10.29; Al 6.65 -0.37 8.17; Al 4.53 -2.09 9.39; Ir 0.29 -2.96 -10.29; Ir -1.82 -1.23 10.61; Al -1.82 1.36 10.64; Ir 2.41 -1.23 10.61; Al 2.41 1.36 10.64; Ir -6.06 -1.24 -9.13; Al -3.94 -0.35 -10.32; Al -6.06 1.34 -9.16; Ir -3.94 2.23 -10.29; Al 4.53 -0.35 -10.32; Al 0.29 4.84 -10.32; Al -1.82 -3.83 10.64; Ir 4.53 2.23 -10.29; Ir -1.82 3.96 10.61; Al 0.29 -0.35 11.80; Ir -1.82 0.53 -11.65; Ir 2.41 0.53 -11.65; Al -1.82 -2.06 -11.65; Ir 0.29 2.23 11.76; Al 2.41 -2.06 -11.65; Ir 0.29 -2.96 11.76; Al -1.82 3.12 -11.65; Ir -6.05 -1.23 10.61; Al 2.41 3.12 -11.65; Al -6.05 1.36 10.64; Al -3.94 -0.35 11.80; Ir -3.94 2.23 11.76; Al 4.53 -0.35 11.80; Al 0.29 4.84 11.80; Ir 4.53 2.23 11.76; Ir -6.06 0.53 -11.65; Ir 6.64 0.53 -11.65"}, "run_times": ["relaxations with the learned potential PET-MAD, which propose the guest's sites, 3 runs (128 to 160 atoms): 63 to 139 s each on 16 vCPUs (AMD EPYC, Intel Xeon).", "r²SCAN relaxation, 9 runs (128 to 160 atoms): 104 to 642 s each on 8 vCPUs (AMD EPYC, Intel Xeon).", "r²SCAN single point, with a search for lower electronic states, in the DFT code, 3 runs (128 to 160 atoms): 34 to 87 s each on one H200.", "r²SCAN single point, with a search for lower electronic states, in the DFT code, 5 runs (128 to 160 atoms): 322 to 1,171 s each on 16 vCPUs (AMD EPYC, Intel Xeon).", "PBEsol stresses of the perfect crystal, for its lattice, in the DFT code (2 atoms): 8 s on 16 vCPUs (AMD EPYC).", "PBEsol single point, with a search for lower electronic states, in the DFT code (128 atoms): 81 s on 16 vCPUs (AMD EPYC).", "PBEsol single point, with a search for lower electronic states, in the DFT code, 5 runs (128 to 160 atoms): 17 to 30 s each on one H200.", "RPBE stresses of the perfect crystal, for its lattice, in the DFT code (2 atoms): 8 s on 16 vCPUs (AMD EPYC).", "RPBE single point, with a search for lower electronic states, in the DFT code (128 atoms): 83 s on 16 vCPUs (AMD EPYC).", "RPBE single point, with a search for lower electronic states, in the DFT code, 6 runs (128 to 160 atoms): 19 to 37 s each on one H200.", "r²SCAN single point, with a search for lower electronic states, in the DFT code, 5 runs (128 to 432 atoms): 48 to 110 s each on one H100.", "r²SCAN relaxation, 6 runs (160 atoms): 14 to 37 s each on one H200.", "PBEsol single point, with a search for lower electronic states, in the DFT code (160 atoms): 28 s on one H100.", "r²SCAN relaxation (432 atoms): 25 s on one H100."]}